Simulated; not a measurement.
{"material": "amorphous In₅₁Ge₂₆Si₂₃ oxide", "nominal_atomic_percent": {"Ge": 9.47, "In": 18.58, "O": 63.57, "Si": 8.38}, "how_its_cells_were_made": "The learned potential PET-MAD-S 1.6 cooled 6 melts of about 97 atoms (starting temperature 3400 to 4300 K) at 76 to 94 K/ps, with its pressure corrected to DFT's, to 45% of their starting temperature, and then to 300 K in a few ps. VASP, in r²SCAN+rVV10 without spin, then relaxed each glass's atoms and volume at 0 K. Springs kept the hot anions from pairing. So fast a quench leaves more disorder than a real glass has, and the composition may really crystallise or unmix.", "cell": "Number 2 of 6. One cell's values scatter about the glass's.", "atoms_in_the_cell": {"Ge": 10, "In": 18, "O": 63, "Si": 8}, "structure": {"method": "A learned potential's quench, last relaxed in r²SCAN+rVV10 by our DFT code.", "cubic_cell_side_angstrom": 10.826, "positions_angstrom": {"Ge": [[3.3, 5.87, 7.51], [0.59, 4.73, 1.4], [7.65, 4.55, 9.05], [5.92, 7.82, 4.5], [9.87, 9.2, 7.47], [5.72, 2.22, 8.51], [2.22, 9.02, 6.51], [9.25, 2.85, 0.03], [0.38, 1.78, 2.61], [10.82, 9.47, 2.06]], "In": [[8.14, 1.93, 3.32], [3.73, 5.28, 0.89], [9.11, 1.1, 8.29], [1.64, 7.89, 0.13], [3.2, 2.87, 3.54], [8.99, 9.64, 4.53], [2.45, 9.97, 3.68], [2.92, 6.27, 4.29], [8.46, 7.72, 1.88], [0.73, 1.13, 5.81], [7.75, 7.02, 7.3], [5.17, 8.57, 1.82], [5.64, 7.19, 9.85], [6.25, 1.22, 5.79], [7.84, 10.48, 0.46], [9.39, 3.92, 6.36], [0.84, 3.29, 8.79], [7.17, 4.86, 4.32]], "O": [[2.46, 2.78, 5.5], [7.46, 5.99, 2.39], [9.07, 9.93, 8.89], [4.07, 5.82, 5.96], [1.81, 5.95, 1.28], [0.93, 5.8, 4.3], [2.35, 10.65, 5.72], [6.93, 8.58, 3.29], [9.25, 5.2, 4.76], [4.6, 7.35, 3.44], [3.75, 4.75, 3.01], [8.55, 8.64, 6.31], [0.14, 9.96, 3.78], [3.62, 8.82, 7.54], [1.76, 8.96, 1.98], [8.97, 9.91, 2.13], [10.34, 8.12, 0.98], [3.99, 7.56, 0.42], [10.44, 2.37, 7.12], [1.96, 1.18, 3.29], [9.87, 10.75, 6.42], [6.09, 3.79, 9.2], [4.32, 1.99, 1.59], [5.03, 1.63, 4.0], [1.78, 6.79, 7.19], [10.81, 4.94, 7.74], [6.11, 8.28, 8.05], [2.43, 8.24, 4.93], [5.75, 5.39, 0.6], [7.63, 3.01, 5.13], [9.64, 7.56, 3.7], [1.26, 3.33, 2.27], [4.69, 2.57, 7.05], [9.02, 3.38, 9.09], [10.81, 3.94, 10.77], [6.67, 0.77, 1.93], [1.15, 9.75, 10.12], [4.38, 10.32, 2.58], [8.24, 1.4, 10.36], [1.0, 6.48, 9.64], [7.61, 0.33, 4.52], [6.82, 8.62, 0.45], [0.82, 9.2, 7.49], [7.51, 6.3, 9.38], [0.05, 1.49, 9.8], [3.19, 3.58, 10.64], [8.03, 4.22, 0.31], [5.4, 0.03, 7.33], [10.09, 5.42, 2.28], [4.86, 1.49, 9.85], [7.2, 1.79, 7.65], [2.13, 1.8, 7.89], [9.55, 2.37, 1.76], [6.71, 6.55, 5.38], [9.93, 7.36, 7.9], [6.8, 3.61, 2.58], [5.39, 9.07, 5.57], [4.12, 6.12, 8.98], [7.83, 4.91, 7.28], [2.48, 1.08, 0.01], [10.3, 1.86, 4.13], [2.68, 4.2, 7.78], [0.34, 0.39, 1.32]], "Si": [[10.28, 6.07, 3.81], [0.45, 6.45, 8.15], [3.72, 2.09, 0.04], [5.15, 9.29, 7.18], [3.05, 2.79, 7.01], [1.04, 0.41, 10.58], [6.97, 4.76, 1.44], [5.19, 0.93, 2.53]]}}, "density": {"method": "The volume that VASP's r²SCAN+rVV10 gave after the learned potential's quench.", "known_error": "It was 4% from the measured density (root mean square) in 45 oxide glasses and dense films.", "g_per_cm3": 5.27}, "thermal_conductivity": {"method": "Calculated by the harmonic theory of Allen and Feldman, in r²SCAN+rVV10 without spin, by our plane-wave PAW DFT code. That relaxed the cell's atoms again at its volume, to 0.003 eV/Å, and found its force constants by perturbation theory, at 500 eV and Γ. They were interpolated to 4×4×4 wavevectors, with the long-ranged forces of the Born charges. A mode's diffusivity sums its couplings to the others by the heat flux, and we gave that sum's delta function a Gaussian's standard deviation of 1.2 meV, which is four spacings of the lower half of the modes. The modes have Bose–Einstein statistics, and the structure is frozen at every temperature. Anharmonicity, the long free paths of sound waves, any electrons' heat and a film's interfaces are left out.", "known_error": "It usually reads low, and it failed its check on films. For about 55 bulk oxide glasses at room temperature, it gave a median 0.8 of the measured value, and 0.65 to 1.1 for eight in ten. About a quarter of those were measured as diffusivities, which we multiplied by our own heat capacities. For 19 oxide and nitride films the median was 0.8 too, but that range was 0.5 to 1.6, and it predicted the changes between one laboratory's films no better than assuming none. In–Zn and In–Ga–Zn oxides read 0.45 to 0.75, and no oxide of Hf or Zr could be checked. Other temperatures are nearly unchecked, and the cold values can be much lower still, as Si₃N₄'s was at 100 K.", "at_300_k_w_per_m_k": 0.659, "along_x_y_and_z_at_300_k_w_per_m_k": [0.627, 0.709, 0.642], "by_temperature_w_per_m_k": {"100 K": 0.385, "150 K": 0.499, "200 K": 0.573, "250 K": 0.624, "300 K": 0.659, "400 K": 0.704, "500 K": 0.729, "600 K": 0.745}}, "dielectric_response": {"method": "Perturbation theory in r²SCAN+rVV10 by our DFT code, on a shifted 2×2×2 mesh, with the ions' part from the harmonic modes at Γ. One soft mode can dominate that part in a cell.", "known_error": "These weren't themselves checked against measurements. In 356 oxide cells both constants were a median 2% above those of a method in VASP, whose static constant erred by about 25% against measured oxides. That one was 1.6 to 1.8 times too high for five of nine films with much La or Zr, and only 0.4 to 0.6 of the four highest measured constants, those of Nb₂O₅, SrTa₂O₆, LaLuO₃ and a bismuth borate.", "electronic_dielectric_constant": 3.53, "static_dielectric_constant": 12.2, "mean_born_charges_e": {"Ge": 3.53, "In": 3.3, "O": -1.93, "Si": 3.35}}, "run_times": ["r²SCAN+rVV10 relaxation, perturbation theory with a field and Allen–Feldman sums in our DFT code (99 atoms): 583 s on 16 vCPUs (AMD EPYC)."]}